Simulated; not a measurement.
{"formula": "La3PtSi2", "space_group": "Pnma", "property": "orbital make-up of the electronic states", "method": {"name": "r²SCAN, with Löwdin's projections of the states", "program": "our DFT code", "known_error": "In our tests on 61 crystals, our DFT code and VASP agreed within 0.05 eV on a centre and 1 point on a share nine times in ten, but another choice of orbitals often changes a share by 10 to 60% of itself, and typically moves a centre by 0.1 eV, or by 0.3 for an early metal's d and 0.7 for a metal's p."}, "notes": ["Our DFT code projects the states on free atoms' orbitals, made orthogonal by Löwdin's method, and our own script averages over energy, so counts and shares are approximate.", "A shell's centre is the mean energy of the middle 80% of its filled states, over all its element's atoms, and its marks are the means around their 10% and 90% points. Its count includes its share of the bonds, so a formally empty shell has one too.", "Energies are from the Fermi level, and states are counted down to −12 eV, or −17 for La 5d and Si 3p. A shell may have gaps between its marks, so its centre is a mean and needn't be a level. Weight in a distant band can pull a mark far out, and the centre too.", "Densities of states are of both spins, and are converged to about 5%, except beside narrow peaks and in dips. Those at the Fermi level are averaged over about 0.1 eV, so beside a steep edge they take in its tail.", "The rest of the states lies in shells that aren't named, such as most elements' outer s, or in no orbital, as between the atoms. Most metals' empty p shells aren't projected on, so their neighbours' counts and shares take in part of that weight.", "The d shell of La is wide enough to take in part of the neighbours' states, so its weight in the filled states and at the Fermi level can be too high.", "The f shell of La is empty in the free atom, so its count is mixed in from other states, and its weight in the filled states and at the Fermi level depends much on the projection.", "These states are calculated without spin–orbit coupling, which would split Pt 5d."], "caution": "The crystal's structure or ground state is in some doubt; see the notes after the results.", "structure": {"cell": {"a": 12.08, "b": 4.41, "c": 12.107}, "sites": [["La", "4c", 0.0621, 0.25, 0.1246], ["La", "4c", 0.2101, 0.25, 0.8061], ["La", "4c", 0.3831, 0.25, 0.0562], ["Pt", "4c", 0.1269, 0.25, 0.3667], ["Si", "4c", 0.302, 0.25, 0.4926], ["Si", "4c", 0.4713, 0.25, 0.811]], "relaxed_in": "r²SCAN", "starting_structure": "a calculated one from the Alexandria database"}, "values": {"filled_shells": {"La 5d": {"electrons_per_atom": 2.1, "centre_eV": -2.09, "lower_mark_eV": -6.1, "upper_mark_eV": -0.4}, "La 4f": {"electrons_per_atom": 0.2, "centre_eV": -1.63, "lower_mark_eV": -4.6, "upper_mark_eV": -0.3}, "Pt 5d": {"electrons_per_atom": 8.8, "centre_eV": -3.82, "lower_mark_eV": -4.9, "upper_mark_eV": -2.3}, "Si 3p": {"electrons_per_atom": 3.0, "centre_eV": -1.9, "lower_mark_eV": -4.3, "upper_mark_eV": -0.6}}, "states_at_the_fermi_level_per_eV_per_atom": 0.46, "mean_states_per_eV_per_atom_in_ranges_from_the_fermi_level": {"−1.5 to 0 eV": 0.8, "−0.3 to 0 eV": 0.53, "0 to 0.3 eV": 0.65, "0 to 1.5 eV": 0.81}, "shares_at_the_fermi_level_percent": {"La 5d": 60, "Si 3p": 16, "La 4f": 6, "Pt 5d": 4, "the rest": 14}, "states_at_the_fermi_level_per_eV_per_atom_of_its_element": {"La 5d": 0.56, "La 4f": 0.053, "Pt 5d": 0.11, "Si 3p": 0.22}}, "ground_state": {"method": "r²SCAN", "program": "our DFT code", "energy_above_hull_meV_per_atom": 21, "magnetic_order": "ferromagnetic", "kind_of_order_is_decided_in_this_method": false}, "notes_on_the_results": {"notes": ["Within 1.5 eV of the Fermi level the density of states, per eV and atom and averaged over about 0.1 eV, is highest (1.23) at −1.20 eV. It stays above half of that from −1.88 to −0.53 eV, which reaches beyond those 1.5 eV. Within 1.5 eV of the Fermi level it is lowest (0.44) at −0.40 eV.", "The remaining notes are on the crystal's structure and ground state.", "The magnetic order is undecided, since a rougher run with opposed spins, which are slight within the atomic spheres, ended near or below parallel spins and wasn't followed up. DFT often gives a metal weak moments that the real one lacks, so this one's may not be real."]}, "run_times": {"this_property": ["Our DFT code, r²SCAN single point with density of states, 2 runs (24 atoms, 72 k-points, 540-point k-mesh for the density of states, spin-polarised): 8.2 to 10 min each on 16 vCPUs (Intel Xeon)."]}}